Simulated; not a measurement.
{"formula": "Pd4AuSn", "space_group": "C2/m", "property": "Bader charges", "method": {"name": "r²SCAN, with Bader's analysis of the density", "program": "our DFT code", "known_error": "In our tests on over 100 crystals, our DFT code's and VASP's mean charges of an element differed by 0.01 e in the median, and by about 0.3 e at most, in perchlorates, where our DFT code's match a calculation with all the electrons."}, "notes": ["Sites are numbered by element in the order of the structure's list, and are given only where an element's atoms differ by 0.05 e or more.", "A Bader charge is not an oxidation state: in a salt it's usually smaller, and in an alloy it also counts how the atoms share the space.", "Our own script averages the atoms' charges, and gives any maximum of the density on a bond between two like atoms of a non-metal or metalloid to those atoms.", "Electrons between the atoms, as in an electride, count as an atom's unless the density has a maximum there.", "The values leave out spin–orbit coupling."], "structure": {"cell": {"a": 4.871, "b": 8.514, "c": 4.847, "beta": 106.2}, "sites": [["Pd", "4g", 0, 0.3349, 0], ["Pd", "4h", 0, 0.1658, 0.5], ["Au", "2a", 0, 0, 0], ["Sn", "2d", 0, 0.5, 0.5]], "relaxed_in": "r²SCAN", "starting_structure": "a calculated one from the Alexandria database"}, "values": {"mean_charges_e": {"Pd": -0.15, "Au": -0.26, "Sn": 0.88}, "charges_of_unlike_sites_e": {"Pd1": -0.12, "Pd2": -0.19}, "mean_basin_volumes_Å3": {"Pd": 15.8, "Au": 17.7, "Sn": 15.5}}, "ground_state": {"method": "r²SCAN", "program": "our DFT code", "energy_above_hull_meV_per_atom": 42, "magnetic_order": "none"}, "run_times": {"this_property": ["Our DFT code, r²SCAN single point with Bader charges (6 atoms, 10×10×10 k-mesh): 24 s on 4 vCPUs (AMD EPYC)."]}}